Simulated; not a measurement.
{"material": "amorphous Ca₀.₈Ge₀.₂O₁.₂ on SiGe", "family": "amorphous insulators on silicon, germanium and other cubic channels", "design": {"channel": "SiGe", "host": "Ca", "guest": "Ge", "share": 0.2, "nitrogen": 0}, "what": "band alignment of amorphous Ca₀.₈Ge₀.₂O₁.₂ and SiGe(001), as the mean of 10 stacks", "method": "A stack is periodic, with two abrupt interfaces on SiGe(001), and has no native oxide, interlayer or hydrogen. No fixed charge is added. The insulator has just enough extra anions to take the electrons of the faces' cut bonds. The channel is an unstrained, ordered cell of eight atoms, and not a random alloy. The insulator was melted and quenched between the faces by the learned potential PET-MAD, with every mass set to 25 u, under restraints that keep the channel whole, its back bonds free of anions, the anions apart and the film unpolarised. Then r²SCAN relaxed it for up to about eight steps at one k-point, with the channel's inner planes held, and lined up the two sides by the potentials at their atoms. The insulator's edges are medians over 6 cells of the glass alone, which PET-MAD quenched and r²SCAN relaxed. They are from PBE0 with 1/ε∞ of exact exchange, in one snapshot of PET-MAD's zero-point and 300 K vibrations. The channel's edges are HSE06's at r²SCAN's lattice, with the valence edge raised as spin–orbit coupling raises r²SCAN's. The code is our DFT code, but for the channel's lattice and spin–orbit shift and the glass's ε∞, which are VASP's. VASP is version 6.6.1, in our patched build r9 for the channel, and our patched build r10 for the permittivity. Stacks and cells of the glass are tested by their structures, with limits of our own, and those that fail are left out of the means. A stack fails if no chain of bonds leads through its insulator, if it holds a molecule of N₂, or if it partly crystallised. A cell of the glass fails for either of the last two reasons, and also counts as partly crystallised if neighbouring cations' bond-order vectors q₆ overlap by over 0.5 on average. One with a bond between two anions is also run in r²SCAN on 2×2×2 k-points, and fails unless it has a gap of at least 0.5 eV there. Any that fail several tests are counted under only one. The method's own check against measurements was made without these tests. PET-MAD gives forces in two ways, as the gradient of its energy and by a quicker direct prediction, which needn't agree with it. The glass alone was quenched with the gradient. The stacks, and the glasses in the method's own check against measurements, were quenched with the direct forces. On average, the middles of the stacks' films are 93% as dense as the glass. In 2 of the 10 stacks that count, a cation is bonded to only a few of the film's anions, all on one side, and so may be reduced. The optical permittivity is from r²SCAN in VASP.", "check_against_measurements": {"summary": "This method failed its check, against internal photoemission from one group on 12 channels and photoemission from seven groups on silicon. Between channels, a change in the insulator's conduction edge over the channel's valence edge was 0.68 eV off (root mean square), where 0.5 was allowed and predicting no change gives 0.70. A change of insulator was 0.69 eV off for electrons, against 0.64, and 0.87 for holes, against 0.92. Without silica, both were about twice as far off as predicting no change. Against internal photoemission, the conduction edges of insulators other than silica lay 0.5 eV too low on silicon, on average, and 0.5 eV too high on germanium. Barriers for holes were 0.7 eV too high on average, and Al₂O₃'s and HfO₂'s on silicon 0.9 to 2.3 eV too high. Nine of the alloy channels weren't compared, SiGe among them. The channel's gap, which the barrier for electrons subtracts, is unchecked, as are the density, the permittivity and the bonds.", "properties": {}}, "caveats": ["The potential feels no long-range field, and it sets where the ions near the interface end up, and so the interface's dipole. Melting eight pairs again in r²SCAN moved their mean barriers by up to 0.7 eV, and the standard errors leave that out.", "A stack has a gap if r²SCAN gives it over 0.3 eV at its one k-point. The others are averaged in, and the mean is unsound if they are the majority.", "By our own rule, a cell is partly crystallised if its cations' strongest Bragg peak is over half a perfect crystal's. Glassy ones have 0.15 to 0.4 of it, and some lie between.", "The hybrid's gaps of these glasses can miss those of real films by about 2 eV either way. Silica's is 9.9 eV against a measured 8.9 (Afanas'ev and Stesmans, 2000)."], "percent_of_stacks_with_a_gap": 90.0, "channel_gap_ev": 0.881, "values": {"electron_barrier_ev": 1.393, "hole_barrier_ev": 3.201, "insulator_gap_ev": 5.474, "density_g_cm3": 3.182, "optical_permittivity": 3.059}, "standard_errors_of_sampling": {"electron_barrier_ev": 0.122, "hole_barrier_ev": 0.129, "insulator_gap_ev": 0.069, "density_g_cm3": 0.023, "optical_permittivity": 0.012}, "standard_deviation_between_stacks_ev": 0.36, "with_the_glass_edges_from": {"r2scan": {"electron_barrier_ev": 0.621, "hole_barrier_ev": 1.721}, "hse06": {"electron_barrier_ev": 0.912, "hole_barrier_ev": 2.416}, "dielectric_dependent_pbe0_at_rest": {"electron_barrier_ev": 1.472, "hole_barrier_ev": 3.288}}, "tests_of_the_structures": {"stacks": {"calculated": 10, "passed": 10}, "cells_of_the_glass": {"calculated": 6, "passed": 6}}, "definitions": "The barrier for holes is the channel's valence edge less the insulator's, and that for electrons is the insulator's conduction edge less the channel's. By our own rule, the glass's valence edge passes over one filled level for every 20 anions, which in oxides usually puts it 0.2 to 0.7 eV under the highest, and with nitrogen can put it further. Its conduction edge passes over up to as many empty levels that are spread over fewer than ten atoms.", "run_times": ["r²SCAN and HSE06 on the channel's crystal in our DFT code (8 atoms): 40 s on 16 vCPUs (AMD EPYC).", "melt and quench of the insulator on the channel with PET-MAD, 10 runs (236 atoms): 780 to 1,781 s each on 16 vCPUs (AMD EPYC, Intel Xeon).", "r²SCAN relaxation of the stack in our DFT code, 10 runs (236 atoms): 218 to 435 s each on 16 vCPUs (AMD EPYC, Intel Xeon).", "melt, quench and vibrations of the glass with PET-MAD, on its energy's gradient, 6 runs (110 atoms): 3,558 to 3,874 s each on 4 vCPUs (AMD EPYC).", "r²SCAN relaxation of the glass in our DFT code, 6 runs (110 atoms): 79 to 271 s each on 16 vCPUs (AMD EPYC).", "levels of the glass in our DFT code, once with HSE06 and twice with dielectric-dependent PBE0, 6 runs (110 atoms): 296 to 1,236 s each on 16 vCPUs (AMD EPYC, Intel Xeon)."]}